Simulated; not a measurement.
{"formula": "Rb2Pb(OH)6", "space_group": "R-3", "property": "effective masses", "method": {"name": "r²SCAN without spin–orbit coupling or phonons, as the bare bands' conductivity masses, averaged over each edge's carriers at 300 K", "program": "The DFT code and BoltzTraP2 26.3.1", "known_error": "We have no test on bands as narrow as its holes', whose masses depend strongly on the functional, and whose real carriers often hop as small polarons, while in our tests the electrons' masses of 12 semiconductors were 8% off HSE06's."}, "notes": ["A carrier's mass is the harmonic mean over directions.", "The distance to the next band is the least at one k-point, among the states within 0.1 eV of the edge.", "The remaining notes are on the crystal's structure and ground state.", "The gap in r²SCAN is typically 20 to 30% too narrow, by our tests."], "values": {"electron_mass_mₑ": 0.53, "electron_masses_by_direction_mₑ": {"in the ab plane": 0.56, "along c": 0.48}, "electron_density_of_states_mass_mₑ": 0.51, "effective_density_of_conduction_states_at_300_K_per_cm3": 9.3e+18, "conduction_bottom_at": "Γ", "distance_to_the_next_conduction_band_eV": 4.25, "hole_mass_mₑ": 5.8, "hole_masses_by_direction_mₑ": {"in the ab plane": 9.3, "along c": 3.3}, "hole_density_of_states_mass_mₑ": 15, "effective_density_of_valence_states_at_300_K_per_cm3": 1.5e+21, "valence_top_at": "Γ", "distance_to_the_next_valence_band_eV": 0.0}, "structure": {"cell": {"a": 6.867, "c": 12.992}, "sites": [["Rb", "6c", 0, 0, 0.2897], ["Pb", "3a", 0, 0, 0], ["O", "18f", 0.0396, 0.4597, 0.7632], ["H", "18f", 0.007, 0.5609, 0.803]], "relaxed_in": "r²SCAN", "starting_structure": "a calculated one, made by putting other elements into a structure from the Materials Project or the Crystallography Open Database and relaxing it with the learned potential PET-OMat"}, "ground_state": {"method": "r²SCAN", "program": "dft", "energy_above_hull_meV_per_atom": 0, "magnetic_order": "none"}, "notes_on_the_results": {"notes": ["Two bands meet at the valence top, to within 5 meV."]}, "run_times": {"this_property": ["r²SCAN single point with band energies, 2 runs (15 atoms, 4×4×4 k-mesh): 6 s (bands at 1 k-point) and 11 s (bands at 60 k-points) on 4 vCPUs (Intel Xeon).", "r²SCAN single point with band energies, 4 runs (15 atoms, 4×4×4 k-mesh): from 5 s to 20 s (both of those: bands at 320 k-points) on 16 vCPUs, summing to 43 s.", "BoltzTraP2, band interpolation and Boltzmann transport (15 atoms, 8 bands, 498 irreducible k-points): 9 s on 4 vCPUs (AMD EPYC).", "Together these used 13 vCPU-minutes."]}}